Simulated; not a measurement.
{"formula": "ScWFe4", "space_group": "F-43m", "property": "Bader charges", "method": {"name": "r²SCAN, with Bader's analysis of the density", "program": "our DFT code", "known_error": "In our tests on over 100 crystals, our DFT code's and VASP's mean charges of an element differed by 0.01 e in the median, and by about 0.3 e at most, in perchlorates, where our DFT code's match a calculation with all the electrons."}, "notes": ["A Bader charge is not an oxidation state: in a salt it's usually smaller, and in an alloy it also counts how the atoms share the space.", "Our own script averages the atoms' charges, and gives any maximum of the density on a bond between two like atoms of a non-metal or metalloid to those atoms.", "Electrons between the atoms, as in an electride, count as an atom's unless the density has a maximum there.", "The values leave out spin–orbit coupling.", "The remaining notes are on the crystal's structure and ground state.", "r²SCAN puts the magnetic metals Cr, Fe and Co too low in energy beside many of their compounds, so one that has been made can seem unstable, most of all where that element is among its competing phases.", "The magnetic orders were compared without spin–orbit coupling, which is strong on W, and can change which is lowest.", "r²SCAN can give a metal moments that are too large, or that the real one lacks, and can choose the wrong order."], "values": {"mean_charges_e": {"Sc": 1.53, "W": -0.15, "Fe": -0.35}, "mean_basin_volumes_Å3": {"Sc": 9.8, "W": 19.4, "Fe": 13.0}}, "structure": {"cell": {"a": 6.873}, "sites": [["Sc", "4a", 0, 0, 0], ["W", "4c", 0.25, 0.25, 0.25], ["Fe", "16e", 0.6248, 0.6248, 0.6248]], "relaxed_in": "r²SCAN", "starting_structure": "a calculated one from the Alexandria database"}, "ground_state": {"method": "r²SCAN", "program": "our DFT code", "energy_above_hull_meV_per_atom": 155, "magnetic_order": "ferrimagnetic"}, "run_times": {"this_property": ["Our DFT code, r²SCAN single point with Bader charges (6 atoms, 10×10×10 k-mesh, spin-polarised): 55 s on 4 vCPUs (Intel Xeon)."]}}